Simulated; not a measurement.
{"formula": "MgIn2S4", "space_group": "Fd-3m", "property": "point defect", "of": {"defect": "In on S's site"}, "method": {"name": "HSE06 supercell at one k-point, with the atoms held where r²SCAN left them after a search in PBEsol, and corrected for its size", "program": "VASP 6.6.1, with our DFT code for the band gap and the permittivities, and pydefect 0.10.1 for the correction"}, "notes": ["The remaining notes are on the crystal's structure and ground state.", "The gap in r²SCAN is typically 20 to 30% too narrow, by our tests."], "caution": "Some of these results are doubtful; see the notes after them.", "values": {"host_band_gap_eV": 2.75, "stable_charges": null, "transition_levels": [{"charges": "+3/+1", "above_valence_band_eV": 2.19, "below_conduction_band_eV": 0.56}, {"charges": "+1/-1", "above_valence_band_eV": 2.36, "below_conduction_band_eV": 0.39}, {"charges": "-1/-2", "above_valence_band_eV": 2.72, "below_conduction_band_eV": 0.03}]}, "structure": {"origin_choice": 2, "cell": {"a": 10.8}, "sites": [["Mg", "8a", 0.125, 0.125, 0.125], ["In", "16d", 0.5, 0.5, 0.5], ["S", "32e", 0.257, 0.257, 0.257]], "relaxed_in": "r²SCAN", "starting_structure": "a calculated one from the Materials Project"}, "ground_state": {"method": "r²SCAN", "program": "our DFT code", "energy_above_hull_meV_per_atom": 0, "magnetic_order": "none"}, "notes_on_the_results": {"notes": ["Charges from +3 to −3 were calculated, in a supercell of 56 atoms whose images lie 10.8 Å apart. There, at one mean-value k-point, away from Γ, VASP relaxed 24 defect structures with PBEsol, and then, with r²SCAN, the best at each charge that the defect held. A relaxation stops, often at its first step in the second functional, once it is predicted to gain under 4 meV more in the first or 8 meV in the second, and that gain is counted. One that runs out of steps may have up to 50 meV left. The size correction (after Kumagai and Oba) uses a static permittivity of 11.4.", "VASP then ran HSE06 on seven of the defect's structures and on the perfect cell, with the atoms held. Those are the states that were stable in r²SCAN or might become so, and the hybrid hasn't tested any other charge. The valence-band top is the perfect cell's highest level, moved by r²SCAN's step from its k-point to the true top, and the gap of 2.7 eV is HSE06's by our DFT code.", "The study in r²SCAN has these doubts. A separate search, for the crystal's doping limits, found this defect lower, with a formation energy at the valence-band top of −3.49 eV at a charge of +5. So which charges are stable isn't settled, nor is any level or energy that this undercuts. The hybrid ran only on its structures, so a level beside a charge of +5 isn't settled here either.", "As the Fermi level rises through the gap, the defect's charge seems to go from +3 to +1, then −1, then −2. (+3/+1) lies 2.19 eV above the valence-band top and 0.56 eV below the conduction-band bottom. It takes more than one electron at once (negative U), and there the charge +2 lies 0.11 eV higher. (+1/−1) lies 2.36 eV above the valence-band top and 0.39 eV below the conduction-band bottom. It takes more than one electron at once (negative U), and there the charge 0 lies 0.35 eV higher by a hydrogen-like estimate. (−1/−2) lies 2.72 eV above the valence-band top and 0.03 eV below the conduction-band bottom.", "Counting from the valence-band top, the study from r²SCAN's energies, in the same gap, has (+3/+1) at 2.17 eV; (+1/−1) at 2.34 eV; (−1/−2) at 2.71 eV.", "At a charge of −2, with one unpaired electron and 55% of the atoms' spin on three In, it has 1 Mg at 2.67 Å and 3 In at 2.75 to 2.86 Å, where S had 1 Mg at 2.47 Å and 3 In at 2.63 Å, and lies 0.3 Å off the site. At a charge of −1, it has 1 Mg at 2.68 Å and 3 In at 2.75 to 3.01 Å, where S had 1 Mg at 2.47 Å and 3 In at 2.63 Å, and lies 0.4 Å off the site. At a charge of +1, it has 4 S at 2.85 to 3.11 Å, 1 In at 3.00 Å and 2 Mg at 3.24 to 3.47 Å, where S had 1 Mg at 2.47 Å and 3 In at 2.63 Å (of which 2 In are now 3.57 to 4.63 Å away), and lies 1.7 Å off the site, and one Mg atom has moved 1.9 Å away from the defect's site. At a charge of +3, it has 3 S at 2.91 to 2.94 Å and 1 Mg at 3.21 Å, where S had 1 Mg at 2.47 Å and 3 In at 2.63 Å (of which 3 In are now 3.80 to 3.84 Å away), and lies 1.3 Å off the site, and one Mg atom has moved 2.1 Å away from the defect's site.", "That near the conduction-band bottom, and at so high a charge, (−1/−2) may not lie in the gap at all, given the error of the correction for the cell's size.", "No charge more positive than +3 was calculated, though it may reach one, so a level may be missing. Only the nearest neighbours are listed, so longer bonds may be left out.", "In r²SCAN another spin lay about as low at a charge of −1. The hybrid wasn't run with that spin, so such a charge may be more stable than it seems here.", "HSE06 often makes so wide a gap too narrow, by a few tenths of an eV or, in the widest, by over 2 eV, so levels may lie further from one edge or both than is given, and one just inside the true gap may be missed.", "The remaining notes are on the crystal's structure and ground state.", "Only estimates put some other structures of this formula higher, so one may still be lower. They rest partly on a stored DFT result in our DFT code's r²SCAN+rVV10, shifted by a fit to the scale of our DFT code's r²SCAN, and partly on a structure that a learned potential relaxed, and DFT didn't."], "on_the_method": {"known_error": "This sort of defect wasn't checked systematically, but donors' levels deeper than 0.1 eV were 0.3 eV from measured ones on average, and anion vacancies' 0.5 eV."}}, "run_times": {"this_property": ["Our DFT code, r²SCAN single point (14 atoms, 3×3×3 k-mesh): 3 s on 4 vCPUs (Intel Xeon 6975P-C).", "Our DFT code, HSE06 single point with band energies (14 atoms, 3×3×3 k-mesh, bands at 1 k-point): 76 s on 16 vCPUs (AMD EPYC).", "Our DFT code, r²SCAN single point with band energies (14 atoms, 4×4×4 k-mesh, bands at 4 k-points): 6 s on 4 vCPUs (AMD EPYC).", "Our DFT code, r²SCAN DFPT Γ-point phonons, permittivity and Born charges with their ground state (14 atoms, 4×4×4 k-mesh, further k-points of its own for the field's response): 32 s on 16 vCPUs (AMD EPYC).", "pydefect, finite-size charge corrections, 34 runs: 2 to 3 s each on 4 vCPUs, summing to 83 s.", "Its runs, timed or not, include those on the perfect crystal, and the semilocal search for the defect's structures."]}}